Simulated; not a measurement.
{"formula": "C2I2F4", "space_group": "P2_1/c", "property": "refractive index and optical absorption", "method": {"name": "r²SCAN+rVV10 by independent particles, moved to HSE06's gap, without excitons, local fields, phonons or spin–orbit coupling", "program": "dft", "known_error": "In our tests on three crystals of molecules or rare-gas atoms the refractive index was 6 to 9% too high, partly because their relaxed cells are denser than the measured ones."}, "notes": ["Local fields, which are strong in a molecule or a molecular ion, would lower the index most along its bonds, and can halve the birefringence. If p, d or f levels of I form a band edge, spin–orbit coupling mixes them, which can brighten a weak or forbidden transition, though not one that parity forbids, and can shrink the spread between polarisations.", "The onsets rest on HSE06's gap, which is too narrow in such crystals, and leave out excitons, which lower a real edge and so take back much of that error, or reverse it. In our two tests, that gap lay 0.3 and 0.4 eV above the measured edge of absorption.", "Coordinates of k are in the reciprocal axes of the conventional cell.", "The remaining notes are on the crystal's structure and ground state.", "In a crystal of molecules, the gap in r²SCAN+rVV10 was typically 35 to 45% narrower than by G₀W₀ in our tests.", "With spin–orbit coupling a gap in r²SCAN+rVV10 is usually too narrow, so it needn't be nearer the real one than the gap without."], "caution": "Some of these results are doubtful; see the notes after them.", "values": {"refractive_index_at_long_wavelengths": 1.83, "electronic_permittivity": 3.36, "refractive_index_at_589_nm": 1.9, "refractive_index_at_589_nm_by_polarisation": {"at 26° from c": 1.63, "at 54° from a": 2.01, "along b": 2.03}, "birefringence_at_long_wavelengths": 0.336, "birefringence_at_589_nm": 0.401, "abbe_number": 17, "onset_of_direct_absorption_at_1_per_μm_eV": 4.08, "onset_above_band_gap_eV": 0.05, "onset_of_direct_absorption_at_10_per_μm_eV": 4.12, "direct_absorption_at_589_nm_per_μm": 0, "efficiency_of_an_ideal_solar_cell_0.5_μm_thick_by_direct_absorption_percent": 0.0}, "structure": {"cell": {"a": 6.505, "b": 5.833, "c": 9.496, "beta": 118.46}, "sites": [["C", "4e", 0.0801, 0.0468, 0.4676], ["I", "4e", 0.3149, 0.1885, 0.1256], ["F", "4e", 0.0509, 0.6359, 0.178], ["F", "4e", 0.2092, 0.6238, 0.9567]], "relaxed_in": "r²SCAN+rVV10", "starting_structure": "a calculated one from the Materials Cloud three-dimensional crystals database, as copied in the data set Massive Atomic Diversity"}, "ground_state": {"method": "r²SCAN+rVV10", "program": "dft", "energy_above_hull_meV_per_atom": 262, "magnetic_order": "none"}, "notes_on_the_results": {"notes": ["Every transition is moved up by 0.83 eV, which makes the least direct gap 4.08 eV, as in HSE06. The band gap in HSE06 is 4.04 eV, and without phonons nothing is absorbed between the two.", "The transition across r²SCAN+rVV10's least direct gap, at a point near k = (0.47, 0.21, 0.06), is weak: its Kane energy 2|p|²/m is 0.92 eV, as a mean over polarisations. The first transition at that point whose mean Kane energy is 1 eV or more lies 0.20 eV higher. But absorption is strong just above that gap, so the transition across the least direct gap doesn't describe the edge.", "Some polarisation reaches 1 per μm at 4.08 eV, and at 4.21 eV all of them do, a spread of 0.13 eV. The first polarisation lies at 50° from a and the last at 25° from c, 87° apart.", "Up to 11 eV, the mean ε₂, smoothed by 0.1 eV, has peaks of 4.8 at 4.5 eV, 3.9 at 6.5 eV and 6.0 at 8.8 eV.", "Spin–orbit coupling, which is left out, narrows the least direct gap by 0.18 eV, and may move the onsets by as much."]}, "run_times": {"this_property": ["HSE06 single point with band energies (16 atoms, 18 k-points, bands at 12 k-points): 20 s on 16 vCPUs (AMD EPYC).", "r²SCAN+rVV10 single point with independent-particle optics (16 atoms, 60 k-points, 30-point k-mesh for the optics, 132 bands, k·p interpolation between the k-points): 42 s on 4 vCPUs (Intel Xeon).", "r²SCAN+rVV10 single point with independent-particle optics (16 atoms, 60 k-points, 1 k-point for the optics, 30 empty bands): 28 s on 4 vCPUs (Intel Xeon).", "Together these used 10 vCPU-minutes."]}}